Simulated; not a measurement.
{"formula": "BaYCu10", "space_group": "Pmmm", "property": "relaxed structure and formation energy", "method": {"name": "r²SCAN", "program": "dft", "known_error": "On alloys and other crystals with few anions or none in our tests, it missed measured formation enthalpies by 0.05 eV per atom and volumes by 1.5% on average. Its competing phases and elements may have used any of our builds. Put on one zero, their energies agreed within 0.13 meV per atom in nine of ten, but about one magnetic run in fifty ended in another state."}, "notes": ["A learned potential took the relaxation's first steps, and DFT finished it. No distortion of lower symmetry was looked for, except any that an order of spins or orbitals brings, so the crystal may be unstable against one.", "The hull is built from a list of measured and predicted phases of these elements, in the same method. Most of those were relaxed by a learned potential and then loosely by DFT, which in a few left the potential's cell as it was.", "In our tests the cohesive energies of 22 transition metals missed by 0.4 eV per atom on average, and a compound carries its elements' errors in proportion.", "The states at the Fermi level are averaged over about 0.1 eV.", "A label such as Cu1 counts that element's sites, in the structure's order.", "The formation energy is relative to bcc Ba, hcp Y (ferromagnetic in r²SCAN, unlike the real metal; the moments lower that metal by about 40 meV per Y atom) and fcc Cu.", "Our list of phases has no other structure of this formula, so none was compared."], "values": {"formation_energy_eV_per_atom": -0.072, "energy_above_hull_meV_per_atom": 35, "cohesive_energy_eV_per_atom": 3.83, "band_gap_eV": 0.0, "states_at_fermi_level_per_eV_per_atom": 0.46, "unenhanced_sommerfeld_coefficient_mJ_per_K2_per_mol_of_atoms": 1.08, "density_g_per_cm3": 7.66, "volume_Å3_per_atom": 15.58, "magnetic_order": "none", "dimensions_of_bonding": 3, "is_polar": false, "nearest_neighbours_Å": {"Cu–Cu": 2.45, "Y–Cu": 2.88, "Ba–Cu": 3.06}, "neighbours": {"Ba": "18 Cu at 3.06 to 3.41 Å", "Y": "18 Cu at 2.88 to 3.27 Å", "Cu1": "8 Cu (4 at 2.45 and 4 at 2.49 Å) and 4 Y at 3.27 Å [icosahedron]", "Cu2": "8 Cu (4 at 2.58 and 4 at 2.71 Å) and 4 Ba at 3.27 Å [distorted icosahedron]", "Cu3": "9 Cu (6 at 2.45 to 2.51 and 3 at 2.83 to 2.97 Å), 2 Y at 2.95 Å and 1 Ba at 3.10 Å", "Cu4": "8 Cu (4 at 2.48, 2 at 2.58 and 2 at 2.97 Å), 1 Y at 2.88 Å and 2 Ba at 3.06 Å", "Cu5": "8 Cu at 2.48 to 2.71 Å, 2 Y at 3.15 Å and 2 Ba at 3.41 Å [icosahedron]"}, "lowest_mixture_of_other_formulas": [{"formula": "YCu5", "space_group": "P6/mmm", "share_of_atoms": 0.5, "formation_energy_eV_per_atom": -0.194, "structure_is_from": "the Materials Project"}, {"formula": "BaCu3", "space_group": "R-3m", "share_of_atoms": 0.267, "formation_energy_eV_per_atom": -0.028, "structure_is_from": "Alexandria"}, {"formula": "BaCu13", "space_group": "Fm-3c", "share_of_atoms": 0.233, "formation_energy_eV_per_atom": -0.011, "structure_is_from": "the Materials Project"}], "energy_above_that_mixture_meV_per_atom": 35}, "structure": {"cell": {"a": 4.005, "b": 5.175, "c": 9.019}, "sites": [["Ba", "1a", 0, 0, 0], ["Y", "1g", 0, 0.5, 0.5], ["Cu", "1d", 0.5, 0, 0.5], ["Cu", "1f", 0.5, 0.5, 0], ["Cu", "2q", 0, 0, 0.3432], ["Cu", "2r", 0, 0.5, 0.1808], ["Cu", "4v", 0.5, 0.2603, 0.2673]], "relaxed_in": "r²SCAN", "before_relaxation": {"source": "a calculated one from the Alexandria database", "space_group": "Pmmm", "cell": {"a": 4.033, "b": 5.268, "c": 9.124}, "sites": [["Ba", "1a", 0, 0, 0], ["Y", "1g", 0, 0.5, 0.5], ["Cu", "1d", 0.5, 0, 0.5], ["Cu", "1f", 0.5, 0.5, 0], ["Cu", "2q", 0, 0, 0.3442], ["Cu", "2r", 0, 0.5, 0.1814], ["Cu", "4v", 0.5, 0.2608, 0.2676]]}}, "notes_on_the_results": {"notes": ["The relaxed crystal is itself among the listed phases, one from Alexandria.", "No lower state came from starting with parallel spins."]}, "run_times": {"relaxation_and_ground_state": ["The learned potential PET-MAD, first guess at the structure, which DFT may not use (12 atoms): 17 s on 4 vCPUs (AMD EPYC).", "r²SCAN single point, 5 runs (12 atoms): from 17 s (168 k-points, light settings) to 49 s (448 k-points) on 4 vCPUs (Intel Xeon), summing to 2.7 min.", "r²SCAN relaxation (12 atoms, 210 k-points, 5 steps): 17 s on 16 vCPUs (Intel Xeon).", "r²SCAN single point with band energies (12 atoms, 252 k-points, bands at 225 k-points): 44 s on 16 vCPUs (Intel Xeon).", "Together these used 28 vCPU-minutes."]}}